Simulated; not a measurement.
{"formula": "PdS2", "space_group": "C2/m", "property": "one free layer's structure and bands, and the energy to peel it off the crystal", "method": {"name": "r²SCAN+rVV10, with HSE06 for the gap that is marked so", "program": "dft", "known_error": "In our tests its exfoliation energies lay within the wide scatter of measurements for three crystals and 35% under the one measurement for a fourth, the gaps of 11 monolayers were on average a fifth narrower than tunnelling spectra give on a substrate (which itself narrows them), and the ionisation energies of three dichalcogenides were within 0.15 eV of the usual values on a substrate, so that with the narrow gaps their affinities came out 0.4 to 0.6 eV too large, while wide-gap BN's ionisation energy was 1.5 eV too small. Those tests were all without HSE06."}, "notes": ["Energies are for each Å² that the layer has in the crystal.", "Here k is in the reciprocal vectors of the layer's cell.", "The layer's values leave out spin–orbit coupling.", "The layer was relaxed with about 14 Å of vacuum between its images, keeping its symmetry, and wasn't tested for distortions or unstable vibrations. Its cell is converged to about 0.3% by its stress, with any steps made between relaxations in fixed cells.", "The space group and the ground state are the bulk crystal's, as are the sizes of the errors in the later notes, though their warnings about the method hold for the layer too."], "caution": "Some of these results are doubtful; see the notes after them.", "values": {"exfoliation_energy_meV_per_Å2": 28.1, "exfoliation_energy_meV_per_atom": 142, "layer_band_gap_eV": 1.22, "layer_gap_is_direct": false, "layer_least_direct_gap_eV": 1.4, "layer_valence_top_at": "a point near k = (0.12, 0.24)", "layer_conduction_bottom_at": "a point near k = (0.14, 0.5)", "layer_band_gap_hse06_eV": 1.93, "layer_ionisation_energy_eV": 5.72, "layer_electron_affinity_eV": 4.5, "layer_magnetic_order": "none", "layer_thickness_between_outermost_nuclei_Å": 1.52, "layer_strain_when_freed_percent": {"least": -3.3, "greatest": -0.9}, "layer_spacing_in_the_crystal_Å": 3.73, "shortest_contact_between_layers_Å": 3.11}, "structure": {"free_layer": {"layer_group_in_its_standard_setting": "p2/m11", "cell": {"a": 3.437, "b": 4.223, "gamma": 90.0}, "columns": ["element", "x", "y", "height_Å"], "atoms": [["Pd", 0.0, 0.0, 0.0], ["S", 0.5, 0.6701, -0.76], ["S", 0.5, 0.3299, 0.76]], "relaxed_in": "r²SCAN+rVV10"}, "bulk_crystal": {"cell": {"a": 22.375, "b": 3.468, "c": 4.369, "beta": 92.12}, "sites": [["Pd", "2a", 0, 0, 0], ["Pd", "4i", 0.3317, 0, 0.4786], ["S", "4i", 0.1375, 0, 0.8437], ["S", "4i", 0.2013, 0, 0.2077], ["S", "4i", 0.4685, 0, 0.6698]], "relaxed_in": "r²SCAN+rVV10", "starting_structure": "a calculated one from the Alexandria database"}}, "ground_state": {"method": "r²SCAN+rVV10", "program": "dft", "energy_above_hull_meV_per_atom": 57, "magnetic_order": "none"}, "notes_on_the_results": {"notes": ["Where the edges lie is less sure than the gap, since other valleys may come close.", "In HSE06, by the DFT code, at the same positions and without spin–orbit coupling, the layer's gap is 1.93 eV, indirect by 0.15 eV. The crystal's gap in HSE06 is 0.86 eV.", "The shortest contact between the crystal's layers is Pd–S, which may be partly a chemical bond, unlike those in the van der Waals crystals of our tests.", "The remaining notes are on the crystal's structure and ground state.", "The crystal lies 57 meV per atom above another structure of this formula, a measured one (COD 2310589) in space group Pbca.", "In r²SCAN+rVV10, a gap as narrow as this crystal's is often half the real one, or less."]}, "run_times": {"this_property": ["r²SCAN+rVV10 single point, 15 runs: from 6 s (3 atoms, 42 k-points, cell with vacuum) to 33 s (9 atoms, 252 k-points) on 4 vCPUs (AMD EPYC), summing to 5.0 min.", "r²SCAN+rVV10 single point, 4 runs (9 atoms, 252 k-points): 7 to 11 s each on 16 vCPUs (AMD EPYC), summing to 39 s.", "r²SCAN+rVV10 relaxation in a fixed cell, 10 runs (3 atoms, 63 k-points, cell with vacuum): from 9 s (4 steps) to 13 s (3 steps) on 4 vCPUs (AMD EPYC), summing to 1.8 min.", "r²SCAN+rVV10 single point with band energies, 3 runs (3 atoms, 42 k-points, cell with vacuum): from 7 s (bands at 30 k-points) to 10 s (bands at 86 k-points) on 4 vCPUs (AMD EPYC), summing to 26 s.", "HSE06 single point with band energies, 2 runs: 18 s (3 atoms, 70 k-points, bands at 4 k-points) and 29 s (9 atoms, 100 k-points, bands at 5 k-points) on 16 vCPUs (AMD EPYC).", "HSE06 single point (9 atoms, 100 k-points): 67 s on 16 vCPUs (AMD EPYC).", "Together these used 70 vCPU-minutes."]}}